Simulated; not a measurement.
{"material": "bilayer ZnAs₂O₄", "family": "bilayers of layered halides, oxides and other crystals", "design": {"layer": "ZnAs2O4"}, "joint": "bilayer ZnAs₂O₄", "method": "Two layers in vacuum, at 0 K, with their atoms and lattice relaxed in r²SCAN+rVV10 (PAW, 500 eV, and 700 eV for the lattice). They are also pressed up to 1.2 Å closer and relaxed again, and the lower minimum is kept. Stiffnesses are those between the layers' centres of mass, with each plane of atoms free to move as a whole, and that for shear is the mean of two directions. The parted layers keep the joint's lattice. Where a crystal has two unlike gaps that alternate, only one is calculated. Band gaps are found on a k-mesh, where any spin–orbit shift is r²SCAN's, and any shift to HSE06 is interpolated from a mesh that may be coarser. Energies and forces have no spin–orbit coupling or dipole correction. No other stacking, magnetic order or charge-density wave is sought.", "check_against_measurements": {"summary": "The gap was compared with those of 43 bulk crystals (Crystallography Open Database), 36 of them with halogens outermost. On the 40 that gave a value it was 0.02 Å too wide on average, and 0.11 Å off in a change between two of them, against 1.0 Å for predicting none. Only three had gaps under 2 Å, which came out about 0.16 Å too narrow, and without them the error is 0.09 Å against 0.46. All but one had at most 8 atoms in a layer's cell, as only half of the list does. The comparison leaves out hydroxides, which are unchecked, and five layers with pnictogens outermost that had been compared earlier, one of which was 1.1 Å wider than its bulk crystal. The stiffnesses were compared with 13 crystals' each, nearly all from a bulk crystal's elastic constants or vibrations, which needn't be a bilayer's. A change in the shear stiffness was off by a factor of 2.3, against 2.7 for predicting none, and one in the normal stiffness by a factor of 2.6, which is no better than predicting none. Without that same pnictogen the factors are 1.5 and 1.9. The work of separation is unchecked.", "properties": {"gap between the layers": {"bar": "met", "least_change_taken_as_resolved": "0.35 Å"}}, "failed": {"normal stiffness": "an error in a change of 0.96 in the logarithm, against a bar of 0.25 and 0.88 for predicting no change"}}, "start": "The layers began as they lie in a measured crystal, of space group 14 (the Crystallography Open Database's entry 9001071; Ghose et al., American Mineralogist 72, 629, 1987). Their gap began at 2.98 Å. Once relaxed, they were pressed 1.2 Å closer and relaxed again, which led to the same energy, within 0.002 J/m².", "spins": "The calculation has no spin polarisation.", "k_mesh": [12, 11], "values": {"normal_stiffness_GPa_per_nm": 85.1, "breathing_mode_per_cm": 34.1, "breathing_mode_share_of_rigid_motion": 0.99, "shear_stiffness_GPa_per_nm": 24.1, "shear_modes_per_cm": [17.4, 18.6], "gap_between_outermost_nuclei_angstrom": 2.928, "nearest_atoms": "O–As", "nearest_distance_angstrom": 3.17, "work_of_separation_J_per_m2": 0.356, "rigid_pull_angstrom_and_J_per_m2": [[-0.36, 0.0974], [-0.18, 0.0195], [0.0, 0.0], [0.18, 0.0127], [0.36, 0.0413], [0.54, 0.0761], [0.72, 0.1115], [0.9, 0.1446], [1.08, 0.1742]], "one_layer_as_it_lies_in_the_joint": {"method": "HSE06 plus r²SCAN's spin–orbit shift", "band_gap_eV": 5.04}, "bilayer": {"method": "HSE06 plus r²SCAN's spin–orbit shift", "band_gap_eV": 4.95}}, "structure_before_relaxing": {"lattice_angstrom": [[4.542, 0.0, 0.0], [0.0, 5.022, 0.0], [0.0, 0.0, 29.16]], "symbols": ["Zn", "O", "As", "O", "As", "O", "O", "Zn", "O", "O", "As", "As", "O", "O", "Zn", "O", "O", "As", "O", "O", "As", "Zn", "As", "As", "O", "O", "O", "O"], "positions_angstrom": [[3.49, 4.956, 10.162], [2.316, 1.193, 11.188], [0.15, 3.893, 12.961], [2.351, 3.704, 9.175], [2.408, 1.073, 12.919], [0.036, 3.708, 11.251], [0.088, 1.197, 9.111], [1.177, 2.445, 10.201], [1.891, 4.369, 13.09], [4.155, 0.598, 13.016], [2.258, 3.584, 7.443], [4.516, 1.382, 7.401], [0.512, 3.109, 7.347], [2.776, 1.858, 7.273], [1.301, 0.066, 18.998], [0.161, 3.825, 20.049], [2.44, 1.318, 19.985], [2.383, 3.949, 16.241], [0.212, 1.314, 17.909], [2.475, 3.829, 17.972], [0.099, 1.129, 16.199], [3.614, 2.577, 18.959], [0.274, 3.64, 21.759], [2.533, 1.438, 21.717], [2.9, 0.653, 16.07], [0.636, 4.424, 16.144], [4.279, 1.913, 21.813], [2.015, 3.164, 21.887]], "layer": [0, 0, 0, 0, 0, 0, 0, 0, 0, 0, 0, 0, 0, 0, 1, 1, 1, 1, 1, 1, 1, 1, 1, 1, 1, 1, 1, 1]}, "structure": {"lattice_angstrom": [[4.5314, 0.0018, 0.0], [0.002, 4.9984, 0.0], [0.0, 0.0, 29.16]], "symbols": ["Zn", "O", "As", "O", "As", "O", "O", "Zn", "O", "O", "As", "As", "O", "O", "Zn", "O", "O", "As", "O", "O", "As", "Zn", "As", "As", "O", "O", "O", "O"], "positions_angstrom": [[3.466, 4.942, 10.191], [2.309, 1.19, 11.196], [0.139, 3.867, 12.996], [2.304, 3.697, 9.233], [2.393, 1.087, 12.95], [0.02, 3.671, 11.244], [0.074, 1.164, 9.178], [1.153, 2.439, 10.234], [1.872, 4.354, 13.116], [4.129, 0.602, 13.034], [2.209, 3.577, 7.483], [4.465, 1.384, 7.431], [0.47, 3.111, 7.413], [2.728, 1.848, 7.336], [1.315, 0.058, 18.969], [0.176, 3.835, 19.982], [2.477, 1.303, 19.927], [2.389, 3.913, 16.21], [0.231, 1.327, 17.916], [2.472, 3.81, 17.964], [0.111, 1.131, 16.164], [3.628, 2.561, 18.926], [0.316, 3.616, 21.729], [2.572, 1.423, 21.677], [2.909, 0.646, 16.044], [0.653, 4.398, 16.126], [4.312, 1.89, 21.747], [2.053, 3.152, 21.824]], "layer": [0, 0, 0, 0, 0, 0, 0, 0, 0, 0, 0, 0, 0, 0, 1, 1, 1, 1, 1, 1, 1, 1, 1, 1, 1, 1, 1, 1]}, "run_times": ["r²SCAN+rVV10 relaxation of the lattice in the DFT code, 2 runs (28 atoms): 615 to 1,478 s each on 16 vCPUs (AMD EPYC, Intel Xeon).", "r²SCAN+rVV10 relaxation, 3 runs (14 to 28 atoms): 82 to 655 s each on 16 vCPUs (Intel Xeon).", "r²SCAN+rVV10 single points, 15 runs (28 atoms): 179 to 521 s each on 16 vCPUs (AMD EPYC, Intel Xeon).", "r²SCAN+rVV10 band edges, 4 runs (14 to 28 atoms): 21 to 36 s each on 16 vCPUs (AMD EPYC, Intel Xeon).", "r²SCAN spin–orbit band edges, 2 runs (14 to 28 atoms): 73 to 419 s each on 60 vCPUs (AMD EPYC).", "HSE06 band edges, 2 runs (14 to 28 atoms): 321 to 5,586 s each on 16 vCPUs (AMD EPYC, Intel Xeon)."]}